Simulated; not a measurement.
{"formula": "Eu(OH)Br·2H2O", "space_group": "P4/nmm", "property": "relaxed structure and formation energy", "method": {"name": "r²SCAN+rVV10", "program": "dft", "known_error": "On layered crystals in our tests, it missed measured formation enthalpies by 0.08 eV per atom and volumes by 1.9% on average. Its competing phases and elements may have used any of our builds. Put on one zero, their energies agreed within 0.13 meV per atom in nine of ten, but about one magnetic run in fifty ended in another state."}, "notes": ["The hull is built from a list of measured and predicted phases of these elements, in the same method. Most of those were relaxed by a learned potential and then loosely by DFT, which in a few left the potential's cell as it was.", "The formation energy leaves out zero-point energy, which matters with so much hydrogen.", "A label such as O1 counts that element's sites, in the structure's order.", "Our list of phases has no other structure of this formula, so none was compared.", "r²SCAN can make the volume of a compound of divalent Eu 5% too small.", "r²SCAN+rVV10 can choose the wrong magnetic order, or give one to a crystal that really has none."], "caution": "Some of these results are doubtful; see the notes after them.", "structure": {"origin_choice": 2, "cell": {"a": 4.366, "c": 11.215}, "sites": [["Eu", "2c", 0.25, 0.25, 0.1879], ["O", "2c", 0.25, 0.25, 0.5614], ["O", "4f", 0.75, 0.25, 0.3186], ["H", "2c", 0.25, 0.25, 0.4757], ["H", "8i", 0.25, 0.5667, 0.6267], ["Br", "2c", 0.25, 0.25, 0.9056]], "relaxed_in": "r²SCAN+rVV10", "before_relaxation": {"source": "a calculated one from the Open Quantum Materials Database", "space_group": "P4/nmm", "origin_choice": 2, "cell": {"a": 4.283, "c": 11.139}, "sites": [["Eu", "2c", 0.25, 0.25, 0.1868], ["O", "2c", 0.25, 0.25, 0.5629], ["O", "4f", 0.75, 0.25, 0.3124], ["H", "2c", 0.25, 0.25, 0.4759], ["H", "8i", 0.25, 0.5619, 0.6311], ["Br", "2c", 0.25, 0.25, 0.9098]]}}, "values": {"formation_energy_eV_per_atom": -1.513, "energy_above_hull_meV_per_atom": 0, "cohesive_energy_eV_per_atom": 3.92, "band_gap_eV": 1.15, "gap_is_direct": false, "least_direct_gap_eV": 1.18, "density_g_per_cm3": 4.43, "volume_Å3_per_atom": 10.69, "magnetic_order": "ferromagnetic", "kind_of_order_is_decided_in_this_method": false, "net_moment_μB_per_formula_unit": 7.0, "dimensions_of_bonding": 2, "is_polar": false, "nearest_neighbours_Å": {"O–H": 0.96, "Eu–O": 2.63, "Eu–Br": 3.17}, "neighbours": {"Eu": "4 O at 2.63 Å and 5 Br (1 at 3.17 and 4 at 3.26 Å)", "O1": "1 H at 0.96 Å", "O2": "2 H at 1.01 Å (105° apart) and 2 Eu at 2.63 Å (Eu–O–Eu 112°)", "H1": "1 O at 0.96 Å, facing 4 O at 2.81 Å (O–H···O 129°, beyond van der Waals contact)", "H2": "1 O at 1.01 Å, facing 1 O at 1.56 Å (O–H···O 170°)", "Br": "5 Eu (1 at 3.17 and 4 at 3.26 Å)"}, "lowest_mixture_of_other_formulas": [{"formula": "EuBr2·6H2O", "space_group": "P321", "share_of_atoms": 0.741, "formation_energy_eV_per_atom": -1.266, "structure_is_by_analogy": true}, {"formula": "Eu2O2Br", "space_group": "P-3m1", "share_of_atoms": 0.147, "formation_energy_eV_per_atom": -3.108, "structure_is_by_analogy": true}, {"formula": "Eu(OH)2·3H2O", "space_group": "Pnma", "share_of_atoms": 0.082, "formation_energy_eV_per_atom": -1.4, "structure_is_by_analogy": true}, {"formula": "H2", "space_group": "I4/mmm", "share_of_atoms": 0.029, "formation_energy_eV_per_atom": -0.004, "structure_is_from": "the Materials Project"}], "energy_above_that_mixture_meV_per_atom": -2}, "notes_on_the_results": {"notes": ["DFT reaches this structure both by itself and after a learned potential has taken the relaxation's first steps. No distortion of lower symmetry was looked for, except any that an order of spins or orbitals brings, so the crystal may be unstable against one.", "Through its 4 O and 5 Br, Eu shares faces with 4 Eu, edges with 4 Eu, and corners with 4 Eu.", "The strongest bonds, judged by their lengths, form layers and separate OH groups, and the shortest contact between those is O–H at 1.56 Å. Between atoms other than H it is O–O at 2.56 Å.", "The formation energy is relative to distorted bcc Eu (antiferromagnetic in r²SCAN+rVV10), O₂ molecules, H₂ molecules and solid Br₂.", "The magnetic order is undecided, since the lowest states are too close to rank with confidence.", "The gap depends on the order: in r²SCAN+rVV10 and on the same k-points, another state, with opposed spins and no net moment, has a gap that is 0.09 eV wider.", "The band gap is indirect, from M to Γ. Both edges of the gap belong to the majority spin. The least direct gap within one spin lies at Γ. r²SCAN puts europium's filled 4f states too high, so the real gap may be much wider than r²SCAN's."]}, "run_times": {"relaxation_and_ground_state": ["The learned potential PET-OMat, first guess at the structure, which DFT may not use (20 atoms): 10 s on 4 vCPUs (AMD EPYC).", "r²SCAN+rVV10 single point, 5 runs (20 atoms, spin-polarised): from 15 s (50 k-points) to 24 s (32 k-points, light settings) on 4 vCPUs (Intel Xeon), summing to 96 s.", "r²SCAN+rVV10 single point, 4 runs (40 atoms, spin-polarised, light settings): from 6 s to 18 s (both of those: 25 k-points) on 16 vCPUs, summing to 44 s.", "r²SCAN+rVV10 relaxation, 4 runs (spin-polarised): from 13 s (20 atoms, 196 k-points, 2 steps) to 26 s (40 atoms, 98 k-points, 2 steps) on 16 vCPUs (Intel Xeon), summing to 83 s.", "r²SCAN+rVV10 single point with band energies, 2 runs (20 atoms, 196 k-points, spin-polarised): 6 s (bands at 41 k-points) and 14 s (bands at 11 k-points) on 16 vCPUs.", "Together these used 46 vCPU-minutes."]}}